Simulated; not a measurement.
{"material": "amorphous Zr₈₅La₁₅ oxynitride with 30% N", "nominal_atomic_percent": {"La": 5.61, "N": 18.78, "O": 43.82, "Zr": 31.79}, "how_its_cells_were_made": "The learned potential PET-MAD-S 1.6 cooled 6 melts of about 100 atoms (starting temperature 3800 to 4100 K) at 83 to 270 K/ps, with its pressure corrected to DFT's, to 45% of their starting temperature, and then to 300 K in a few ps. VASP, in r²SCAN+rVV10 without spin, then relaxed each glass's atoms and volume at 0 K. Springs kept the hot anions from pairing. So fast a quench leaves more disorder than a real glass has, and the composition may really crystallise or unmix.", "cell": "Number 5 of 6. One cell's values scatter about the glass's.", "atoms_in_the_cell": {"La": 5, "N": 19, "O": 43, "Zr": 32}, "structure": {"method": "A learned potential's quench, last relaxed in r²SCAN+rVV10 by our DFT code.", "cubic_cell_side_angstrom": 11.037, "positions_angstrom": {"La": [[4.9, 3.05, 9.45], [6.05, 9.64, 4.31], [8.91, 6.22, 9.47], [9.69, 2.56, 8.8], [6.45, 2.63, 5.95]], "N": [[0.98, 3.21, 9.74], [9.52, 10.81, 9.02], [4.28, 5.58, 2.34], [2.1, 10.37, 4.27], [8.35, 1.29, 1.3], [1.96, 9.62, 1.46], [9.57, 6.45, 2.54], [3.93, 9.74, 9.77], [7.11, 10.42, 10.63], [6.91, 7.09, 3.25], [7.16, 7.38, 8.3], [8.2, 1.33, 7.01], [8.19, 4.05, 2.2], [5.68, 2.27, 1.16], [10.09, 9.18, 1.19], [1.07, 9.11, 9.84], [4.13, 8.12, 3.99], [3.83, 7.25, 7.0], [0.25, 0.69, 0.51]], "O": [[6.01, 4.27, 7.69], [7.41, 2.17, 9.65], [10.23, 0.82, 4.09], [2.93, 3.16, 2.65], [3.36, 5.19, 4.86], [0.58, 5.0, 4.31], [6.13, 4.35, 4.14], [1.37, 7.37, 5.61], [6.55, 6.54, 5.82], [10.61, 3.0, 2.23], [4.76, 1.76, 3.97], [8.76, 3.56, 4.82], [10.9, 6.24, 10.88], [4.68, 10.34, 2.32], [9.2, 4.14, 10.67], [9.26, 4.58, 7.65], [9.88, 7.89, 7.77], [3.55, 4.58, 10.67], [3.31, 4.1, 7.81], [1.34, 1.29, 3.03], [2.26, 9.53, 7.5], [9.41, 6.29, 5.32], [10.51, 9.03, 3.87], [1.22, 4.58, 1.24], [2.69, 7.16, 0.15], [5.17, 8.04, 0.8], [10.89, 10.61, 6.38], [6.01, 9.89, 8.2], [1.54, 7.06, 2.64], [0.92, 4.54, 7.07], [2.57, 1.35, 6.45], [7.66, 7.53, 0.01], [2.84, 1.17, 9.05], [2.96, 1.19, 0.92], [0.01, 2.35, 6.57], [6.29, 4.78, 10.76], [7.44, 9.83, 2.45], [1.74, 6.39, 8.65], [7.57, 0.99, 4.31], [7.95, 9.42, 5.82], [4.77, 6.97, 9.47], [5.45, 1.37, 7.86], [4.44, 10.17, 5.96]], "Zr": [[1.65, 5.08, 10.21], [10.3, 4.33, 5.96], [2.28, 10.8, 10.62], [6.09, 8.69, 9.91], [2.4, 5.81, 6.59], [8.04, 5.45, 3.76], [8.22, 8.05, 1.85], [0.72, 8.05, 0.51], [11.0, 7.15, 4.05], [2.26, 5.08, 3.05], [3.33, 0.72, 2.96], [4.81, 6.01, 0.34], [1.05, 0.83, 5.28], [8.22, 7.61, 6.56], [1.85, 2.76, 7.82], [5.1, 6.33, 4.19], [6.5, 0.24, 1.29], [9.47, 10.83, 0.08], [1.26, 2.38, 1.17], [0.37, 10.41, 2.6], [10.1, 4.81, 1.38], [5.58, 6.21, 7.66], [8.92, 2.18, 3.11], [2.93, 8.03, 8.98], [7.47, 3.18, 0.47], [4.97, 3.39, 2.7], [2.88, 8.88, 5.55], [7.28, 0.37, 8.63], [8.96, 0.14, 5.62], [4.05, 10.87, 7.85], [3.55, 8.39, 1.99], [10.92, 9.56, 8.16]]}}, "density": {"method": "The volume that VASP's r²SCAN+rVV10 gave after the learned potential's quench.", "known_error": "It was 4% from the measured density (root mean square) in 45 oxide glasses and dense films.", "g_per_cm3": 5.64}, "thermal_conductivity": {"method": "Calculated by the harmonic theory of Allen and Feldman, in r²SCAN+rVV10 without spin, by our plane-wave PAW DFT code. That relaxed the cell's atoms again at its volume, to 0.003 eV/Å, and found its force constants by perturbation theory, at 500 eV and Γ. They were interpolated to 4×4×4 wavevectors, with the long-ranged forces of the Born charges. A mode's diffusivity sums its couplings to the others by the heat flux, and we gave that sum's delta function a Gaussian's standard deviation of 1.1 meV, which is four spacings of the lower half of the modes. The modes have Bose–Einstein statistics, and the structure is frozen at every temperature. Anharmonicity, the long free paths of sound waves, any electrons' heat and a film's interfaces are left out.", "known_error": "It usually reads low, and it failed its check on films. For about 55 bulk oxide glasses at room temperature, it gave a median 0.8 of the measured value, and 0.65 to 1.1 for eight in ten. About a quarter of those were measured as diffusivities, which we multiplied by our own heat capacities. For 19 oxide and nitride films the median was 0.8 too, but that range was 0.5 to 1.6, and it predicted the changes between one laboratory's films no better than assuming none. In–Zn and In–Ga–Zn oxides read 0.45 to 0.75, and no oxide of Hf or Zr could be checked. Other temperatures are nearly unchecked, and the cold values can be much lower still, as Si₃N₄'s was at 100 K.", "at_300_k_w_per_m_k": 0.914, "along_x_y_and_z_at_300_k_w_per_m_k": [0.888, 0.956, 0.898], "by_temperature_w_per_m_k": {"100 K": 0.448, "150 K": 0.633, "200 K": 0.762, "250 K": 0.852, "300 K": 0.914, "400 K": 0.989, "500 K": 1.03, "600 K": 1.05}}, "dielectric_response": {"method": "Perturbation theory in r²SCAN+rVV10 by our DFT code, on a shifted 2×2×2 mesh, with the ions' part from the harmonic modes at Γ. One soft mode can dominate that part in a cell.", "known_error": "These weren't themselves checked against measurements. In 356 oxide cells both constants were a median 2% above those of a method in VASP, whose static constant erred by about 25% against measured oxides. That one was 1.6 to 1.8 times too high for five of nine films with much La or Zr, and only 0.4 to 0.6 of the four highest measured constants, those of Nb₂O₅, SrTa₂O₆, LaLuO₃ and a bismuth borate.", "electronic_dielectric_constant": 5.62, "static_dielectric_constant": 29.1, "mean_born_charges_e": {"La": 4.38, "N": -3.41, "O": -2.75, "Zr": 5.03}}, "notes_on_the_results": {"remarks": ["1 of the 6 melts showed Bragg peaks at first, and ended amorphous only when cooled again, faster."]}, "run_times": ["r²SCAN+rVV10 relaxation, perturbation theory with a field and Allen–Feldman sums in our DFT code (99 atoms): 633 s on 16 vCPUs (AMD EPYC)."]}